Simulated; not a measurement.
{"formula": "PtSnTe", "space_group": "Pca2_1", "property": "point defect", "of": {"defect": "F on Te's site"}, "method": {"name": "HSE06 supercell at one k-point, with the atoms held where r²SCAN left them after a search in PBEsol, and corrected for its size", "program": "VASP 6.6.1, with our DFT code for the band gap and the permittivities, and pydefect 0.10.1 for the correction", "known_error": "Twenty donors' levels were 0.13 eV from measured ones on average, but the eight deeper than 0.1 eV were 0.3 off and the worst 1.2; those tests had no host whose gap r²SCAN closes."}, "notes": ["A shallow level's depth isn't the hybrid's own, since the model takes its mass and permittivity from the study in r²SCAN."], "caution": "Some of these results are doubtful; see the notes after them.", "structure": {"cell": {"a": 6.542, "b": 6.567, "c": 6.528}, "sites": [["Pt", "4a", 0.0043, 0.2452, 0], ["Sn", "4a", 0.1286, 0.1189, 0.37], ["Te", "4a", 0.1247, 0.6287, 0.1229]], "relaxed_in": "r²SCAN", "starting_structure": "a calculated one from the Materials Cloud three-dimensional crystals database, as copied in the data set Massive Atomic Diversity"}, "values": {"host_band_gap_eV": 0.17, "stable_charges": [1, 0], "further_charges_may_be_stable": true, "transition_levels": [{"charges": "+1/0", "above_valence_band_eV": 0.17, "below_conduction_band_eV": 0.0, "kind": "shallow donor"}]}, "ground_state": {"method": "r²SCAN", "program": "our DFT code", "energy_above_hull_meV_per_atom": 0, "magnetic_order": "none"}, "notes_on_the_results": {"notes": ["Charges from +1 to −1 were calculated, in a supercell of 48 atoms whose images lie 11.3 Å apart. There, at one mean-value k-point, away from Γ, VASP relaxed ten defect structures with PBEsol, and then, with r²SCAN, the best at each charge that the defect held. A relaxation stops, often at its first step in the second functional, once it is predicted to gain under 4 meV more in the first or 8 meV in the second, and that gain is counted. One that runs out of steps may have up to 50 meV left. The size correction (after Kumagai and Oba) uses a static permittivity of 29 to 30 by axis, from our DFT code's perturbation theory with r²SCAN. That functional gives this crystal a direct gap of only 0.25 eV, so the permittivity is a rough one, from a coarse k-mesh that avoids the points of high symmetry.", "VASP then ran HSE06 on two of the defect's structures and on the perfect cell, with the atoms held. Those are the states that were stable in r²SCAN or might become so, and the hybrid hasn't tested any other charge. The valence-band top is the perfect cell's highest level, moved by r²SCAN's step from its k-point to the true top, and the gap of 0.2 eV is HSE06's by our DFT code. Spin–orbit coupling is left out, and may narrow that gap by up to a few tenths of an eV.", "As the Fermi level rises through the gap, the defect's charge goes from +1 to 0. (+1/0) is shallow: no deeper state of its electron was found, and a hydrogen-like model with a calculated band mass of 0.41 free-electron masses binds it by under 0.01 eV. No negative state was found to be stable in the gap.", "Counting from the valence-band top, the study from r²SCAN's energies, in the same gap, has (+1/0) shallow, under 0.01 eV from the conduction-band bottom by a hydrogen-like model.", "At a charge of +1, it has 1 Sn at 2.05 Å, where Te had 3 Pt at 2.73 to 2.76 Å and 1 Sn at 2.87 Å (of which 3 Pt are now 3.01 to 3.08 Å away), and lies 0.7 Å off the site.", "In HSE06 some of the charge is in a band at a charge of 0, so that state is left out.", "This method can miss carriers that trap themselves on low-spin Co in its oxides, so it may miss one on Pt here, and a shallow level may in truth be deep. At a charge of −1 the extra electrons spread widely from each of the search's usual starting structures that settled in PBEsol, whose conduction band lies too low. So four distorted starting structures were relaxed again at a k-point where that band lies 0.25 eV higher. None gave a settled structure with those electrons localised in the gap. A DX centre isn't ruled out.", "These further numbers aren't settled. A state at a charge of 0 isn't counted, since some of the charge is in a band. If it is counted, then by HSE06's own states, at +1 and 0, (+1/0) lies 0.33 eV inside the conduction band. The energy of so spread an electron depends on the cell. At its one k-point, the perfect crystal's lowest empty level lies 0.63 eV above the conduction-band bottom, and the electron gains up to 0.12 eV by exchange with itself.", "With so narrow a gap in r²SCAN the bands are far from parabolic, so the band mass is rough, and so is a shallow level's depth. Only the nearest neighbours are listed, so longer bonds may be left out.", "Another form of this crystal is 4 meV per atom lower, so this one may be unstable to a distortion that this supercell can't hold.", "The remaining notes are on the crystal's structure and ground state.", "Without spin–orbit coupling, a narrow gap in r²SCAN of a compound of Sb, Te, Hg or Tl can be too wide as well as too narrow."]}, "run_times": {"this_property": ["Our DFT code, r²SCAN single point (12 atoms, 36 k-points): 12 s on 4 vCPUs (AMD EPYC).", "Our DFT code, HSE06 single point with band energies, 3 runs (12 atoms, 54 k-points): from 5.0 min (bands at 6 k-points) to 7.9 min (bands at 9 k-points) on 16 vCPUs (Intel Xeon), summing to 20 min.", "Our DFT code, HSE06 single point (12 atoms, 54 k-points): 2.0 min on 16 vCPUs (Intel Xeon).", "Our DFT code, r²SCAN single point with band energies (12 atoms, 5×5×5 k-mesh, bands at 4 k-points): 37 s on 4 vCPUs (Intel Xeon).", "Our DFT code, r²SCAN DFPT permittivity and Born charges with their ground state (12 atoms, 36 k-points): 6.2 min on 16 vCPUs (Intel Xeon).", "Our DFT code, r²SCAN DFPT Γ-point phonons with their ground state (12 atoms, 36 k-points): 28 min on 16 vCPUs (Intel Xeon).", "pydefect, finite-size charge corrections, 10 runs: 2 to 3 s each on 4 vCPUs, summing to 23 s.", "Its runs, timed or not, include those on the perfect crystal, and the semilocal search for the defect's structures."]}}